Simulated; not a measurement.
{"formula": "Li2AgLaI6", "space_group": "R3", "property": "Bader charges", "method": {"name": "r²SCAN+rVV10, with Bader's analysis of the density", "program": "our DFT code", "known_error": "In our tests on over 100 crystals, our DFT code's and VASP's mean charges of an element differed by 0.01 e in the median, and by about 0.3 e at most, in perchlorates, where our DFT code's match a calculation with all the electrons."}, "notes": ["A Bader charge is not an oxidation state: in a salt it's usually smaller, and in an alloy it also counts how the atoms share the space.", "Our own script averages the atoms' charges, and gives any maximum of the density on a bond between two like atoms of a non-metal or metalloid to those atoms.", "The values leave out spin–orbit coupling.", "The remaining notes are on the crystal's structure and ground state.", "r²SCAN+rVV10 puts Cu's and Ag's filled d levels too high, so such a compound's gap is typically 1 to 2 eV too narrow, and can close.", "With spin–orbit coupling a gap in r²SCAN+rVV10 is usually too narrow, so it needn't be nearer the real one than the gap without."], "caution": "The crystal's structure or ground state is in some doubt; see the notes after the results.", "structure": {"cell": {"a": 7.503, "c": 21.162}, "sites": [["Li", "3a", 0, 0, 0], ["Li", "3a", 0, 0, 0.4992], ["Ag", "3a", 0, 0, 0.1735], ["La", "3a", 0, 0, 0.8185], ["I", "9b", 0.0294, 0.3373, 0.0764], ["I", "9b", 0.0087, 0.678, 0.5795]], "relaxed_in": "r²SCAN+rVV10", "starting_structure": "a calculated one from the Alexandria database"}, "values": {"mean_charges_e": {"Li": 0.91, "Ag": 0.4, "La": 1.88, "I": -0.68}, "mean_basin_volumes_Å3": {"Li": 4.3, "Ag": 21.6, "La": 22.8, "I": 48.3}}, "ground_state": {"method": "r²SCAN+rVV10", "program": "our DFT code", "energy_above_hull_meV_per_atom": 43, "magnetic_order": "none"}, "notes_on_the_results": {"notes": ["The remaining notes are on the crystal's structure and ground state.", "The crystal's relaxation moved far from the starting structure."]}, "run_times": {"this_property": ["Our DFT code, r²SCAN+rVV10 single point with Bader charges (10 atoms, 5×5×5 k-mesh): 1.8 min on 4 vCPUs (Intel Xeon)."]}}